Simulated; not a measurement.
{"formula": "Tl5YTe4", "space_group": "C2/m", "property": "relaxed structure and formation energy", "method": {"name": "r²SCAN+rVV10", "program": "our DFT code"}, "notes": ["A learned potential took the relaxation's first steps, and DFT finished it. No distortion of lower symmetry was looked for, except any that an order of spins or orbitals brings, so the crystal may be unstable against one.", "The values with spin–orbit coupling rest on a further run, with no atom moved. All the others leave it out. In our tests on six compounds, our DFT code and VASP differed by 0.01 eV per atom on average in the coupling's effect on the formation energy.", "The hull is built from a list of measured and predicted phases of these elements, in the same method. Most of those were relaxed by a learned potential and then loosely by DFT, which in a few left the potential's cell as it was.", "In our tests the cohesive energies of 22 transition metals missed by 0.4 eV per atom on average, and a compound carries its elements' errors in proportion.", "Without spin–orbit coupling, which lowers free atoms of Tl, Pb, Bi and Po, the cohesive energy is too high.", "A label such as Tl1 counts that element's sites, in the structure's order.", "The formation energy is relative to hcp Tl, hcp Y (ferromagnetic in r²SCAN+rVV10, unlike the real metal; the moments lower that metal by about 40 meV per Y atom) and trigonal Te.", "Our list of phases has no other structure of this formula, so none was compared.", "With spin–orbit coupling a gap in r²SCAN+rVV10 is usually too narrow, so it needn't be nearer the real one than the gap without."], "caution": "Some of these results are doubtful; see the notes after them.", "structure": {"cell": {"a": 18.61, "b": 4.571, "c": 8.895, "beta": 114.66}, "sites": [["Tl", "2a", 0, 0, 0], ["Tl", "4i", 0.2742, 0, 0.3847], ["Tl", "4i", 0.3584, 0, 0.9928], ["Y", "2c", 0, 0, 0.5], ["Te", "4i", 0.165, 0, 0.7853], ["Te", "4i", 0.4475, 0, 0.6725]], "relaxed_in": "r²SCAN+rVV10", "before_relaxation": {"source": "a calculated one from the Alexandria database", "space_group": "C2/m", "cell": {"a": 20.139, "b": 4.621, "c": 8.998, "beta": 116.32}, "sites": [["Tl", "2a", 0, 0, 0], ["Tl", "4i", 0.2951, 0, 0.4177], ["Tl", "4i", 0.3513, 0, 0.9915], ["Y", "2c", 0, 0, 0.5], ["Te", "4i", 0.1623, 0, 0.7758], ["Te", "4i", 0.4622, 0, 0.6866]]}}, "values": {"formation_energy_eV_per_atom": -0.661, "energy_above_hull_meV_per_atom": 46, "cohesive_energy_eV_per_atom": 3.27, "band_gap_eV": 0.28, "gap_is_direct": false, "least_direct_gap_eV": 1.02, "density_g_per_cm3": 7.83, "volume_Å3_per_atom": 34.38, "magnetic_order": "none", "formation_energy_with_spin_orbit_eV_per_atom": -0.609, "band_gap_with_spin_orbit_eV": 0.09, "least_direct_gap_with_spin_orbit_eV": 0.69, "dimensions_of_bonding": 3, "is_polar": false, "nearest_neighbours_Å": {"Y–Te": 3.06, "Tl–Te": 3.17, "Tl–Tl": 3.43}, "neighbours": {"Tl1": "4 Tl at 3.47 Å and 4 Te at 3.51 Å", "Tl2": "3 Te (1 at 3.17 and 2 at 3.20 Å) and 2 Tl at 3.43 Å [TlTe₃, with angles of 87 and 91°]", "Tl3": "4 Te (2 at 3.17, 1 at 3.29 and 1 at 3.60 Å) and 2 Tl at 3.47 Å [TlTe₄, all to one side, with angles of 81, 87, 92 and 162°; 1 more Te at 3.85 Å]", "Y": "6 Te (2 at 3.06 and 4 at 3.13 Å) [YTe₆ octahedron, angles 86 to 94°]", "Te1": "1 Y at 3.06 Å and 5 Tl (2 at 3.17, 2 at 3.20 and 1 at 3.29 Å)", "Te2": "2 Y at 3.13 Å and 4 Tl (1 at 3.17, 2 at 3.51 and 1 at 3.60 Å)"}, "lowest_mixture_of_other_formulas": [{"formula": "Tl9YTe6", "space_group": "I4/m", "share_of_atoms": 0.8, "formation_energy_eV_per_atom": -0.573, "structure_is_by_analogy": true}, {"formula": "TlYTe2", "space_group": "R-3m", "share_of_atoms": 0.2, "formation_energy_eV_per_atom": -1.244, "structure_is_from": "the Materials Project"}], "energy_above_that_mixture_meV_per_atom": 46}, "notes_on_the_results": {"notes": ["With a gap as narrow as this crystal's, r²SCAN+rVV10 can put the wrong valley lowest, as it does in Ge.", "Through its 4 Te, Tl1 shares edges with 2 Tl and 2 Y, and corners with 8 Tl (Tl–Te–Tl 58 to 121°) and 4 Y. Through its 3 Te, Tl2 shares edges with 1 Tl and 2 Y, and corners with 9 Tl (Tl–Te–Tl 75 to 178°). Through its 4 Te, Tl3 shares edges with 3 Tl and 2 Y, and corners with 9 Tl (Tl–Te–Tl 58 to 178°) and 1 Y. Through its 6 Te, Y shares edges with 10 Tl and 2 Y, and corners with 6 Tl.", "No moments survive from a start with parallel spins.", "The band gap is indirect, from the zone-boundary point k = (1, 0, −0.5) to a point near k = (1, 0.49, −0.5). The least direct gap lies at the zone-boundary point k = (0, 0, 0.5). Here k is in the reciprocal axes of the conventional cell.", "In r²SCAN+rVV10, a gap as narrow as this crystal's is often half the real one, or less."], "on_the_method": {"known_error": "On compounds with a large volume per atom in our tests, it missed measured formation enthalpies by 0.06 eV per atom and volumes by 1.7% on average. Its competing phases and elements may have used any of our builds. Put on one zero, their energies agreed within 0.13 meV per atom in nine of ten, but about one magnetic run in fifty ended in another state."}}, "run_times": {"relaxation_and_ground_state": ["The learned potential PET-MAD, first guess at the structure, which DFT may not use (10 atoms): 27 s on 4 vCPUs (Intel Xeon).", "Our DFT code, r²SCAN+rVV10 single point, 4 runs (10 atoms): from 9 s (48 k-points) to 22 s (24 k-points, spin-polarised) on 4 vCPUs (Intel Xeon), summing to 60 s.", "Our DFT code, r²SCAN+rVV10 single point (10 atoms, 128 k-points): 4 s on 16 vCPUs (AMD EPYC).", "Our DFT code, r²SCAN+rVV10 relaxation, 2 runs (10 atoms): 5 s (135 k-points, 2 steps) and 21 s (60 k-points, 8 steps) on 16 vCPUs.", "Our DFT code, r²SCAN+rVV10 single point with band energies, 3 runs (10 atoms, 80 k-points): from 10 s (bands at 44 k-points) to 15 s (bands at 114 k-points) on 16 vCPUs (Intel Xeon), summing to 36 s.", "Our DFT code, r²SCAN+rVV10+SOC single point with band energies, 2 runs (10 atoms, 48 k-points): 8 s (with a search for the band edges over many further k-points) and 17 s (bands at 13 k-points) on 16 vCPUs.", "Together these used 30 vCPU-minutes."]}}